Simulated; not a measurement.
{"fragment": "O3", "formula": "O3", "face": "Ru(0001)", "about": "Part of a network of reactions for the thermal atomic layer deposition of Ru on itself. The slab was cut from the crystal at rev-vdW-DF2's lattice (a = 2.711, c = 4.276 Å), and is 6.4 Å thick, with its lowest 50% of atoms held. In rev-vdW-DF2's tests of this slab with Cl, CO and an adatom, a finer k-mesh than the energies' moved an energy of adsorption by up to 0.01 eV (0.5%), a wider cell (where the site was the same) by 0.01 eV (0.6%), and more held layers by 0.07 eV (3.3%), where the percentages are of those energies' mean size.", "method": "Plane-wave PAW DFT. rev-vdW-DF2 made the structures and vibrations, from starts that learned potentials proposed, and r²SCAN+rVV10, optB88-vdW and RPBE are single points on those structures. optB88-vdW is close kin to rev-vdW-DF2, so their agreement shows little, and RPBE has no dispersion, so it binds large fragments too weakly. A star marks what is adsorbed. Each fragment is alone in its cell on a clean face, where a film that grows is crowded and rough. Energies are electronic, with no zero-point energy unless they say so. The slab is Ru64, with its lowest 32 atoms held, in a cell of 1.02 nm² by 22.5 Å, with a dipole correction. Its k-mesh is 2×2 shifted for structures and 3×3 shifted for energies, which are extrapolated from a Gaussian smearing of 0.2 eV. Each energy had a search for lower electronic states. rev-vdW-DF2's also tested for a magnet, and the other methods have spin only where it found one. Free molecules and solids were relaxed in rev-vdW-DF2 too, in cells and meshes of their own, and each method has one cutoff for them and the slab. Atoms count as bonded within 1.22 times the sum of their covalent radii plus 0.1 Å, and hollows of different stacking aren't told apart. Wavenumbers are with the slab held still, so by the reduced mass the stretch of a bond to one of its atoms is too low, by up to about half where that atom is much the lighter.", "search": "The learned potential PET-MAD relaxed 48 starts, which were made by bringing the free molecule down onto the face, so a form that lies behind a barrier isn't among them. Another learned potential relaxed 48 more starts. DFT relaxed 4 of the proposed structures.", "known_errors": ["Against 9 binding energies of H, O and small molecules on Ru, Rh and Ir, derived from measurements, the mean absolute error was 0.33 eV (29% of the mean size) in rev-vdW-DF2, 0.49 (43%) in r²SCAN+rVV10, 0.33 (29%) in optB88-vdW and 0.29 (25%) in RPBE. In rev-vdW-DF2, all of them were too strong. RPBE's error is mostly that of NH₃ and two alkanes, which it binds too weakly or not at all. In rev-vdW-DF2, 7 differences between them of over 0.2 eV (0.61 on average) were 25% off, and 100% had the right sign. So rev-vdW-DF2 missed our pass mark (0.2 eV and 25%, with differences under 50% off and 85% right in sign). Trends between faces are barely tested. No measured case had a halogen, a precursor or a large ligand, or was on Mo or a compound.", "A random 75 early fragments were searched again, about three times as hard and from another seed. In rev-vdW-DF2 that found a state over 0.1 eV lower (3% of a mean formation energy) in 6 of them, by at most 0.8 eV. The larger ones among them had had about 50 to 65 starts on PET-MAD, where later ones have 112."], "first_starts_that_became_something_else_on_PET-MAD": {"O2* + O*": 36, "3 O*": 12}, "outcome": "No minimum was found in which it stays whole. In rev-vdW-DF2 the lowest of its starts relaxed to O2* + O*.", "run_times": ["a search for a fragment's poses with the learned potential PET-MAD (67 atoms): 125 s on 16 vCPUs (AMD EPYC).", "relaxations with a learned potential, and not DFT (67 atoms): 9 s on one shared H100.", "rev-vdW-DF2 relaxation of a slab, 5 runs (64 to 67 atoms): 29 to 143 s each on 16 vCPUs (AMD EPYC).", "rev-vdW-DF2 single point on a slab, with a search for lower electronic states, 2 runs (64 atoms): 16 to 310 s each on 16 vCPUs (AMD EPYC).", "r²SCAN+rVV10 single point on a slab, with a search for lower electronic states (64 atoms): 130 s on 16 vCPUs (AMD EPYC).", "optB88-vdW single point on a slab, with a search for lower electronic states (64 atoms): 32 s on 16 vCPUs (AMD EPYC).", "RPBE single point on a slab, with a search for lower electronic states (64 atoms): 24 s on 16 vCPUs (AMD EPYC)."]}